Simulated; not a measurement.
{"reaction": "Ta(OH)2 → Ta(OH) + OH", "what": "Loss of OH from dihydroxotantalum as a radical, in the gas", "ligands": {"OH": "hydroxo"}, "about": "Each species is calculated as one uncharged molecule in vacuum, in its lowest form found, whatever its form in a real solid, liquid or vapour. Molecules are chosen to fill series, and some have never been made.", "series": ["Loss of OH from M(OH)2 as a radical, in the gas", "Loss of X from TaX2 as a radical, in the gas", "Loss of OH from Ta(OH)ₙ as a radical, in the gas"], "method": {"program": "The DFT code, in Gaussian basis sets, with all electrons and scalar relativity (X2C).", "structures": "Shapes, conformers and spins were searched with the learned potential OrbMol-v2. The lowest few of each spin were then relaxed in PBE0-D3(BJ), which also gave the harmonic vibrations. That used x2c-TZVPPall on C and H, and the energies' basis on other atoms.", "energies": "Single points on those structures, each with a search for lower electronic states, in x2c-TZVPPall (quadruple zeta from K on) with added diffuse functions, and with no counterpoise correction. Open shells are unrestricted, and so is a singlet where that lowers it. Each species has the spin that is lowest in ωB97M-V, which is the main method. ωB97M(2) is a double hybrid. Its second-order term can fail badly for a partly filled d shell, above all in the first row.", "CCSD(T)": "On restricted Hartree–Fock orbitals, in x2c-TZVPPall, plus MP2's change on going to x2c-QZVPPall with added diffuse functions. Hf to Hg instead have cc-pwCVTZ-PP and cc-pwCVQZ-PP, with core potentials. The valence is correlated, with any shells just under it, and the rest is frozen. It isn't extrapolated to a complete basis. Where CCSD(T)'s reference wasn't Hartree–Fock's lowest determinant, both runs of MP2 kept that reference, by maximum overlap. ", "thermal_terms": "An ideal gas at 1 bar, of rigid rotors with PBE0-D3(BJ)'s unscaled harmonic vibrations. The entropy of modes under about 100 cm⁻¹ is damped by Grimme's formula. Only one conformer counts, so entropies and free energies of floppy molecules are rough. All the methods share these terms, and the spin–orbit shift.", "charges_and_bond_orders": "Intrinsic charges and spin populations come from the DFT code's own form of intrinsic atomic orbitals, and bond orders are Wiberg–Mayer indices in similar orbitals.", "spin_orbit_coupling": "Its shift is that of self-consistent two-component PBE0, in a triple-zeta basis with spin–orbit core potentials on heavy atoms. A light degenerate radical has its first-order lowering instead, and a free F, Cl or Br atom has its hydride's shift plus that lowering (an atom's from the DFT code's built-in PBE atom)."}, "check_against_measurements": "This reaction counts as unchecked, as the check had too few cases like it. On 30 measured transition metals' bond enthalpies (nearly all to F, Cl or methyl, and none of them to Zr or Hf), ωB97M-V is off by a mean of 18 kJ/mol (4.8%), and passes the marks that were set beforehand.", "check_of_the_search": "Of 139 random reactions that were searched again, with 2.5 times the effort and other random starts, 0 of 263 species and 2 of 32 saddles came out over 4 kJ/mol lower. The largest fall in a barrier was 41 kJ/mol (13%). The reaction enthalpies moved by a mean of 0.1 kJ/mol (0.04%). That leaves out 1 whose repeat hadn't ended.", "doubts": ["Some of these results are doubtful; see the notes after them."], "products_less_reactants": {"enthalpy_at_298_K_kJ_per_mol": {"ωB97M-V": 557.9, "PBE0-D3(BJ)": 552.5, "r²SCAN-D4": 579.5, "ωB97M(2)": 568.4, "CCSD(T)": 557.6}, "agreement": "The 5 values agree on its sign. They span 27 kJ/mol, or 5% of ωB97M-V's.", "its_parts_kJ_per_mol": {"ωB97M-V electronic energy": 566.0, "spin–orbit shift": 1.8, "PBE0-D3(BJ) zero-point energy": -15.9, "heating to 298 K": 5.9}, "PBE0-D3(BJ)_entropy_at_298_K_J_per_mol_K": 143, "ωB97M-V_Gibbs_energy_at_1_bar_kJ_per_mol": {"298 K": 515, "500 K": 486, "700 K": 458}, "D3(BJ)_dispersion's_part_of_PBE0's_value_kJ_per_mol": 2.5}, "the_broken_bond_in_PBE0-D3(BJ)": {"ligand": "OH", "distances_Å": {"Ta–O": 1.864}, "bond_order": 1.07, "relaxed_force_constant_N_per_m": 469, "ligand's_intrinsic_charge_e": -0.35, "ligand's_Bader_charge_e": -0.66, "electronic_energy_to_part_the_unrelaxed_fragments_kJ_per_mol": 564, "their_relaxation_afterwards_kJ_per_mol": {"the rest": -4, "the ligand": -1}}, "ceilings_on_the_rate": {"method": "A rough ceiling, as no path was searched: the equilibrium constant, times the rate at which the two products would rejoin if every collision of hard spheres 5 Å across did so, and at most kT/h. A barrier to rejoining, a change of spin or the need to line up makes the real rate lower, perhaps by powers of ten. It's the forward rate alone, in the high-pressure limit, so a small molecule at a reactor's pressure can be far slower, and a surface far faster. The rates aren't checked against measurements, and an error of 10 kJ/mol changes one 8-fold at 300 °C. The methods share their entropies, whose error can be tenfold too, and isn't in the spread.", "200 °C": {"log10_of_the_rate_per_s": {"ωB97M-V": -44.1, "PBE0-D3(BJ)": -43.5, "r²SCAN-D4": -46.5, "ωB97M(2)": -45.3, "CCSD(T)": -44.1}, "spread_across_methods_in_powers_of_ten": 3.0, "in_ωB97M-V": {"set_by": "the products' parting", "ΔH_kJ_per_mol": 558, "log10_of_the_prefactor_of_exp(−ΔH/RT)_per_s": 17.5}}, "300 °C": {"log10_of_the_rate_per_s": {"ωB97M-V": -33.4, "PBE0-D3(BJ)": -32.9, "r²SCAN-D4": -35.4, "ωB97M(2)": -34.4, "CCSD(T)": -33.4}, "spread_across_methods_in_powers_of_ten": 2.5, "in_ωB97M-V": {"set_by": "the products' parting", "ΔH_kJ_per_mol": 558, "log10_of_the_prefactor_of_exp(−ΔH/RT)_per_s": 17.4}}, "400 °C": {"log10_of_the_rate_per_s": {"ωB97M-V": -25.9, "PBE0-D3(BJ)": -25.5, "r²SCAN-D4": -27.6, "ωB97M(2)": -26.7, "CCSD(T)": -25.9}, "spread_across_methods_in_powers_of_ten": 2.1, "in_ωB97M-V": {"set_by": "the products' parting", "ΔH_kJ_per_mol": 558, "log10_of_the_prefactor_of_exp(−ΔH/RT)_per_s": 17.4}}}, "species": [{"species": "Ta(OH)2", "name": "dihydroxotantalum", "formula": "H2O2Ta", "spin": "doublet", "⟨S²⟩_in_ωB97M-V": 0.872, "spins_tried": ["doublet", "quartet"], "electronic_energies_of_other_low_spins_over_this_one_kJ_per_mol": {"quartet": {"ωB97M-V": 20.5, "PBE0-D3(BJ)": -8.7, "r²SCAN-D4": -1.7, "ωB97M(2)": 4.7}}, "starts_relaxed": {"by the learned potential": 66, "by DFT, until clearly higher": 10}, "in_PBE0-D3(BJ)": {"bonds_to_the_centre": [{"ligand": "OH", "count": 2, "distances_Å": {"Ta–O": 1.863}, "bond_order": 1.08, "relaxed_force_constant_N_per_m": 469, "ligand's_intrinsic_charge_e": -0.35}], "angles_degrees": {"O–Ta–O": [165]}, "centre's_charge_e": {"intrinsic": 0.7, "Bader": 1.32}, "centre's_intrinsic_spin_population": 1.03, "dipole_moment_D": 1.31, "highest_filled_level_eV": -5.1, "orbital_gap_eV": 3.32, "zero_point_energy_kJ_per_mol": 67.2, "entropy_at_298_K_J_per_mol_K": 300, "strongest_harmonic_infrared_bands_[cm⁻¹,km/mol]": [[356, 168], [419, 87], [458, 92], [714, 218], [4015, 520]], "atoms_Å": "Ta 0.000 0.000 0.000; O 1.786 -0.205 0.489; H 2.571 -0.453 0.965; O -1.861 -0.048 -0.077; H -2.772 -0.223 0.136"}}, {"species": "Ta(OH)", "name": "hydroxotantalum", "formula": "HOTa", "spin": "triplet", "⟨S²⟩_in_ωB97M-V": 2.094, "spins_tried": ["singlet", "triplet", "quintet"], "electronic_energies_of_other_low_spins_over_this_one_kJ_per_mol": {"quintet": {"ωB97M-V": 59.8, "PBE0-D3(BJ)": 22.6, "r²SCAN-D4": 6.7, "ωB97M(2)": 47.8}, "broken-symmetry singlet (a mixture of spins, with ⟨S²⟩ = 1.04 in ωB97M-V)": {"ωB97M-V": 35.7, "PBE0-D3(BJ)": 27.5, "r²SCAN-D4": -0.8, "ωB97M(2)": 35.5}}, "starts_relaxed": {"by the learned potential": 26, "by DFT, until clearly higher": 9}, "in_PBE0-D3(BJ)": {"bonds_to_the_centre": [{"ligand": "OH", "count": 1, "distances_Å": {"Ta–O": 1.808}, "bond_order": 1.37, "relaxed_force_constant_N_per_m": 249, "ligand's_intrinsic_charge_e": -0.24}], "centre's_charge_e": {"intrinsic": 0.24, "Bader": 0.58}, "centre's_intrinsic_spin_population": 2.09, "dipole_moment_D": 1.93, "highest_filled_level_eV": -4.8, "orbital_gap_eV": 2.95, "zero_point_energy_kJ_per_mol": 28.8, "entropy_at_298_K_J_per_mol_K": 260, "strongest_harmonic_infrared_bands_[cm⁻¹,km/mol]": [[783, 29], [3974, 339]], "atoms_Å": "Ta 0.000 0.000 0.000; O -0.643 1.086 -1.295; H -0.768 1.732 -1.986"}}, {"species": "OH", "name": "hydroxyl radical", "formula": "HO", "smiles": "[OH]", "spin": "doublet", "⟨S²⟩_in_ωB97M-V": 0.753}], "notes_on_the_results": {"doubts": ["In ωB97M-V, Ta(OH)2 is a mixture of spins (⟨S²⟩ is 0.87, against 0.75 for a pure doublet), and its energy isn't corrected for that.", "The methods disagree on the spin of Ta(OH)2: the quartet is lower in PBE0-D3(BJ) and r²SCAN-D4. Every value is for the doublet.", "Ta(OH) has a degenerate ground state, whose spin–orbit lowering (about 10 kJ/mol to first order) is treated only roughly, and may be missed in part or wholly. Every method shares that error.", "CCSD(T) is unsure for Ta(OH), whose T1 diagnostic is 0.043.", "The DFT code warned of Ta(OH) in CCSD(T) (reference not lowest), so that method's value is less sure."]}, "run_times": ["search over shapes, conformers and spins, with the learned potential OrbMol-v2, 3 runs (2 to 5 atoms): 10 to 39 s each on 4 vCPUs (Intel Xeon).", "PBE0-D3(BJ) relaxations and vibrations, in the DFT code, 3 runs (2 to 5 atoms): 5 to 3,707 s each on 4 vCPUs (AMD EPYC).", "single points in four functionals, with PBE0's charges and bond orders, in the DFT code, 6 runs (2 to 5 atoms): 8 to 379 s each on 4 vCPUs (AMD EPYC).", "PBE0 single points without and with spin–orbit coupling, in the DFT code, 3 runs (2 to 5 atoms): 4 to 60 s each on 4 vCPUs (AMD EPYC).", "CCSD(T) in a triple-zeta basis, and MP2 in a quadruple-zeta one, in the DFT code, 3 runs (3 to 5 atoms): 71 to 174 s each on 8 vCPUs (AMD EPYC, Intel Xeon).", "CCSD(T) in a triple-zeta basis, and MP2 in a quadruple-zeta one, in the DFT code (2 atoms): 3 s on 4 vCPUs (AMD EPYC).", "PBE0-D3(BJ) single points of the two unrelaxed fragments, in the DFT code (3 atoms): 15 s on 4 vCPUs (AMD EPYC)."]}